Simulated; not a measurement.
{"formula": "TaNi4Cu", "space_group": "F-43m", "property": "optical response and colour of a metal", "method": {"name": "r²SCAN", "program": "dft", "known_error": "In our tests on 21 metals, its reflectance near 633 nm missed the measured one by 4 percentage points in the median, but by 19 to 28 in copper, TiN and AuAl₂, and in an earlier test by 38 in VN."}, "notes": ["The spectrum is that of independent particles, without local fields or spin–orbit coupling. The free electrons' damping isn't calculated, but taken as 0.1 eV. The transitions between bands are smeared by 0.1 eV, and their lifetimes, which would smooth peaks and dips, are left out.", "A reflectance is a flat surface's at normal incidence, and the colour is that of its mirror reflection in daylight. They and ε are means over polarisations. The film is free-standing and has that mean ε, and the sunlight is AM1.5G. The sphere is far smaller than the wavelength, and a value for a range is a mean over photon energy. The dip is the lowest clear local minimum from 390 to 750 nm, and its place is only rough.", "The lowest plasmon is taken as the first energy at which ε₁ rises through zero with an ε₂ under 2, or under 5 if that zero is sharp. The strongest peak of energy loss can lie far higher. Over 8 eV ε₁ often grazes zero, so the plasmon can be many eV wide, and another zero could have counted. Its energy hasn't been tested against measurement."], "structure": {"cell": {"a": 6.553}, "sites": [["Ta", "4a", 0, 0, 0], ["Ni", "16e", 0.6245, 0.6245, 0.6245], ["Cu", "4c", 0.25, 0.25, 0.25]], "relaxed_in": "r²SCAN", "starting_structure": "a calculated one from the Alexandria database"}, "values": {"unscreened_plasma_energy_of_free_electrons_eV": 3.12, "lowest_plasmon_eV": 15.73, "interband_onset_eV": null, "reflectance_percent": {"450 nm": 54, "550 nm": 55, "633 nm": 65, "650 nm": 66}, "permittivity_at_633_nm": {"ε1": -9.8, "ε2": 22}, "dip_in_reflectance": {"wavelength_nm": 480, "reflectance_percent": 51}, "interband_ε2": {"0.5 eV": 123, "0.75 eV": 87, "1 eV": 46, "1.25 eV": 51, "1.5 eV": 42, "2 eV": 21, "3 eV": 20, "5 eV": 9.5}, "plasmonic_quality_−ε1/ε2_at_633_nm": 0.44, "colour_CIELAB": {"L*": 80, "a*": 6, "b*": 3, "C*": 7}, "sunlight_absorbed_by_an_opaque_piece_percent": 36, "daylight_through_a_10_nm_film_percent": 23, "absorption_of_a_small_sphere_in_water_um2_per_um3": {"400 to 700 nm": 13, "700 to 1350 nm": 3.3}, "mean_interband_ε2_from_800_to_2500_nm": 67}, "ground_state": {"method": "r²SCAN", "program": "dft", "energy_above_hull_meV_per_atom": 40, "magnetic_order": "none"}, "notes_on_the_results": {"notes": ["The mean ε₁ first rises through zero at 0.30 eV, but with an ε₂ of 127 that is too damped to count as a plasmon. The lowest zero that is sharp, or has little loss, is the plasmon at 15.73 eV.", "Up to 8 eV, the mean ε₂ of the transitions between bands has a local peak of 132 at 0.6 eV. It is already over 1 at 0.3 eV, the lowest energy that is looked at, so no onset is given. A clear window, in which it stays under 1 just above the plasmon, is looked for only where the plasmon lies under 5 eV.", "The absorption of a small sphere of it in water has no strong, clear peak between 0.5 and 5 eV, but rises to 56 μm² per μm³ by 5 eV. The sphere's plasmon needs ε₁ near −3.5 and a small ε₂."]}, "run_times": {"this_property": ["r²SCAN single point with independent-particle optics (6 atoms, 1,024 k-points, 102 bands, k·p interpolation between the k-points): 28 s on 4 vCPUs (AMD EPYC)."]}}